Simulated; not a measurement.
{"formula": "MgZrZn", "space_group": "P4mm", "property": "orbital make-up of the electronic states", "method": {"name": "r²SCAN, with Löwdin's projections of the states", "program": "our DFT code", "known_error": "In our tests on 61 crystals, our DFT code and VASP agreed within 0.05 eV on a centre and 1 point on a share nine times in ten, but another choice of orbitals often changes a share by 10 to 60% of itself, and typically moves a centre by 0.1 eV, or by 0.3 for an early metal's d and 0.7 for a metal's p."}, "notes": ["Our DFT code projects the states on free atoms' orbitals, made orthogonal by Löwdin's method, and our own script averages over energy, so counts and shares are approximate.", "A shell's centre is the mean energy of the middle 80% of its filled states, over all its element's atoms, and its marks are the means around their 10% and 90% points. Its count includes its share of the bonds, so a formally empty shell has one too.", "In our tests against measurement (in arXiv:1505.05245 and arXiv:2007.11150), r²SCAN put the d states of Zn and Cd 1.6 to 3.2 eV too high.", "Energies are from the Fermi level, and states are counted down to −17 eV. A shell may have gaps between its marks, so its centre is a mean and needn't be a level. Weight in a distant band can pull a mark far out, and the centre too.", "Densities of states are of both spins, and are converged to about 5%, except beside narrow peaks and in dips. Those at the Fermi level are averaged over about 0.1 eV, so beside a steep edge they take in its tail.", "The rest of the states lies in shells that aren't named, such as most elements' outer s, or in no orbital, as between the atoms. Most metals' empty p shells aren't projected on, so their neighbours' counts and shares take in part of that weight."], "caution": "The crystal's structure or ground state is in some doubt; see the notes after the results.", "structure": {"cell": {"a": 3.126, "c": 11.951}, "sites": [["Mg", "1a", 0, 0, 0], ["Mg", "1b", 0.5, 0.5, 0.1909], ["Zr", "1a", 0, 0, 0.3876], ["Zr", "1a", 0, 0, 0.7], ["Zn", "1b", 0.5, 0.5, 0.5402], ["Zn", "1b", 0.5, 0.5, 0.8555]], "relaxed_in": "r²SCAN", "starting_structure": "a calculated one from the Alexandria database"}, "values": {"filled_shells": {"Zr 4d": {"electrons_per_atom": 3.6, "centre_eV": -1.45, "lower_mark_eV": -4.3, "upper_mark_eV": -0.3}, "Zn 3d": {"electrons_per_atom": 9.9, "centre_eV": -7.28, "lower_mark_eV": -7.6, "upper_mark_eV": -7.0}}, "states_at_the_fermi_level_per_eV_per_atom": 0.54, "mean_states_per_eV_per_atom_in_ranges_from_the_fermi_level": {"−1.5 to 0 eV": 0.72, "−0.3 to 0 eV": 0.65, "0 to 0.3 eV": 0.49, "0 to 1.5 eV": 0.47}, "shares_at_the_fermi_level_percent": {"Zr 4d": 72, "Zn 3d": 1, "the rest": 27}, "states_at_the_fermi_level_per_eV_per_atom_of_its_element": {"Zr 4d": 1.16, "Zn 3d": 0.014}}, "ground_state": {"method": "r²SCAN", "program": "our DFT code", "energy_above_hull_meV_per_atom": 43, "magnetic_order": "antiferromagnetic", "kind_of_order_is_decided_in_this_method": false}, "notes_on_the_results": {"notes": ["Within 1.5 eV of the Fermi level the density of states, per eV and atom and averaged over about 0.1 eV, is highest (0.95) at −0.65 eV. It stays above half of that from −1.53 to +0.23 eV, which reaches beyond those 1.5 eV. Within 1.5 eV of the Fermi level it is lowest (0.39) at +0.55 eV.", "The remaining notes are on the crystal's structure and ground state.", "The magnetic order is undecided, since the lowest states are too close to rank with confidence. Only some starts reach its moments, and DFT often gives such a metal moments that the real one lacks, so this one's may not be real."]}, "run_times": {"this_property": ["Our DFT code, r²SCAN single point with density of states, 3 runs (12 atoms, 1,323-point k-mesh for the density of states, spin-polarised): from 37 s (363 k-points) to 1.7 min (867 k-points) on 16 vCPUs (AMD EPYC), summing to 3.6 min."]}}